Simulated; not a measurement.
{"formula": "Sc2Ga3Si2", "space_group": "C2/m", "property": "plasma frequency and Fermi velocity", "method": {"name": "r²SCAN", "program": "The DFT code and BoltzTraP2 26.3.1", "known_error": "In our tests on 28 metals, its plasma frequencies missed the measured ones by 13% in the median and were mostly too high, most of all in the magnets Fe and FeSn, at 1.7 and 2.6 times the measured."}, "notes": ["BoltzTraP2 interpolated the bands from 1214 irreducible k-points. The sums over the Fermi surface are at 300 K, without spin–orbit coupling. The plasma frequency is Drude's, unscreened. All electrons are taken to have one mean free path λ, which isn't calculated. Correlations that make electrons heavier are left out."], "values": {"plasma_frequency_eV": 4.52, "rms_fermi_velocity_1e5_m_per_s": 6.99, "resistivity_times_mean_free_path_1e-16_ohm_m2": 17.9, "lowest_plasma_frequency_eV": 4.21, "highest_plasma_frequency_eV": 4.78, "resistivity_times_mean_free_path_along_best_axis_1e-16_ohm_m2": 16.1, "resistivity_times_mean_free_path_along_worst_axis_1e-16_ohm_m2": 20.0}, "structure": {"cell": {"a": 9.727, "b": 3.879, "c": 6.4, "beta": 100.03}, "sites": [["Sc", "4i", 0.3853, 0, 0.6882], ["Ga", "2a", 0, 0, 0], ["Ga", "4i", 0.3015, 0, 0.1432], ["Si", "4i", 0.0986, 0, 0.6281]], "relaxed_in": "r²SCAN", "starting_structure": "a calculated one from the Alexandria database"}, "ground_state": {"method": "r²SCAN", "program": "dft", "energy_above_hull_meV_per_atom": 47, "magnetic_order": "none"}, "notes_on_the_results": {"notes": ["The plasma frequency is 4.78 eV at 22° from [101], 4.54 along b and 4.21 along [10−1], with a root mean square of 4.52. On their own k-mesh, these sums have 0.27 states per eV and atom at the Fermi level.", "The resistivity times λ is 16.1 × 10⁻¹⁶ Ω m² at 26° from the normal to the ab plane, 17.9 along b and 20.0 at 4° from [10−1], with a harmonic mean of 17.9."]}, "run_times": {"this_property": ["r²SCAN single point with band energies, 5 runs (7 atoms, 400 k-points): from 9 s (bands at 164 k-points) to 15 s (bands at 1,214 k-points) on 16 vCPUs (AMD EPYC), summing to 56 s.", "BoltzTraP2, band interpolation and Boltzmann transport, 3 runs (7 atoms, 4 bands): from 8 s (164 irreducible k-points) to 13 s (1,214 irreducible k-points) on 4 vCPUs (AMD EPYC), summing to 29 s.", "Together these used 17 vCPU-minutes."]}}